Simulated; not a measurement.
{"formula": "HgCrO4", "space_group": "Cmcm", "property": "pair of antisites", "of": {"defect": "Cr and Hg on each other's sites", "ends_as": "another defect, in which an exchanged atom lies far from the site that it was given", "charge": 0}, "method": {"name": "r²SCAN supercell, relaxed in a fixed cell", "program": "dft", "known_error": "It wasn't checked against measurement; in our tests larger cells changed it by up to 0.52 eV, and may change it by more where the two atoms aren't neighbours or leave their sites."}, "notes": ["Two nearby atoms of unlike elements, from among Cr and Hg, were exchanged in a supercell of 96 atoms that repeats every 11.5 Å, and all atoms were relaxed in the fixed cell.", "Only the neutral defect was calculated, though in a crystal with a gap a charged one may cost less.", "The values leave out spin–orbit coupling.", "The remaining notes are on the crystal's structure and ground state.", "The gap in r²SCAN is typically 20 to 30% too narrow, by our tests."], "caution": "Some of these results are doubtful; see the notes after them.", "values": {"energy_to_exchange_two_nearby_atoms_eV": 3.8}, "structure": {"cell": {"a": 5.734, "b": 8.803, "c": 7.135}, "sites": [["Hg", "4a", 0, 0, 0], ["Cr", "4c", 0, 0.3624, 0.25], ["O", "8f", 0, 0.2583, 0.0637], ["O", "8g", 0.2403, 0.4716, 0.25]], "relaxed_in": "r²SCAN", "starting_structure": "a calculated one from the Materials Project"}, "ground_state": {"method": "r²SCAN", "program": "dft", "energy_above_hull_meV_per_atom": 0, "magnetic_order": "none"}, "notes_on_the_results": {"notes": ["Those differ slightly, which adds to the error of any difference between the runs, and can by itself fail a check.", "The cheapest pair is Cr–Hg (3.66 Å), whose exchange takes 3.80 eV.", "The exchanged Hg ends 1.0 Å from the site that it was given, so the energy is that of what the swap turns into, and not of a plain pair of antisites. The distances that shorten by 0.4 Å or more, to under 3.6 Å, are 1 Cr–O from 2.32 to 1.56 Å, 2 Cr–O from 2.34 to 1.87 Å, 1 Hg–O from 3.79 to 2.70 Å, 2 Hg–O from 3.60 to 2.88 Å, 2 Cr–O from 3.79 to 3.35 Å, 1 Cr–O from 4.09 to 3.37 Å and 16 more, which may include new bonds. In all, 2 Hg and 7 O move by 0.6 to 1.0 Å.", "The exchanged atoms' moments: Cr +0.8 μB, against +0.0 on its own site. Each is counted in a sphere whose size follows the atom's shortest bond, so part of a change can come from that. It has a moment of 2.00 μB. The crystal's gap in r²SCAN is 1.76 eV, and the swap leaves 3.0 empty states in it, about 1.3 eV above the valence band. Its filled levels lie up to about 0.2 eV above the valence band.", "A learned potential (PET-OMat) gave DFT its first guesses. It also pushed the atoms around this pair to look for other minima, and the lowest that it reached in that way led DFT to the form that counts. Also relaxed: Cr–Hg (3.59 Å) from a pushed guess, 0.30 eV higher; Cr–Hg (3.66 Å) from its first guess, 0.36 eV higher; Cr–Hg (3.59 Å) from its first guess, 0.51 eV higher."]}, "run_times": {"this_property": ["The learned potential PET-OMat, relaxations of a supercell with an antisite pair (96 atoms, 2 defect positions): 4.6 min on 16 vCPUs (AMD EPYC).", "r²SCAN relaxation in a fixed cell, 9 runs (96 atoms, 4 k-points): from 47 s (8 steps) to 3.9 min (spin-polarised, 17 steps) on 16 vCPUs, summing to 16 min.", "r²SCAN single point, 7 runs (96 atoms, spin-polarised): from 49 s (4 k-points) to 3.2 min (16 k-points) on 16 vCPUs (AMD EPYC), summing to 9.1 min.", "r²SCAN single point, 2 runs (12 atoms): 6 s (32 k-points) and 10 s (128 k-points) on 4 vCPUs (AMD EPYC).", "r²SCAN single point, 2 runs (96 atoms, 4 k-points, spin-polarised): 3.3 to 4.2 min each on 16 vCPUs (AMD EPYC).", "r²SCAN relaxation in a fixed cell, 2 runs (96 atoms, 4 k-points, spin-polarised, 3 steps): 6.8 to 8.9 min each on 16 vCPUs (AMD EPYC).", "Together these used 14 vCPU-hours.", "Its runs, timed or not, include those on the perfect crystal."]}}